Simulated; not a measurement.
{"formula": "ZrPt4Zn3", "space_group": "Pmma", "property": "orbital make-up of the electronic states", "method": {"name": "r²SCAN, with Löwdin's projections of the states", "program": "our DFT code", "known_error": "In our tests on 61 crystals, our DFT code and VASP agreed within 0.05 eV on a centre and 1 point on a share nine times in ten, but another choice of orbitals often changes a share by 10 to 60% of itself, and typically moves a centre by 0.1 eV, or by 0.3 for an early metal's d and 0.7 for a metal's p."}, "notes": ["Our DFT code projects the states on free atoms' orbitals, made orthogonal by Löwdin's method, and our own script averages over energy, so counts and shares are approximate.", "A shell's centre is the mean energy of the middle 80% of its filled states, over all its element's atoms, and its marks are the means around their 10% and 90% points. Its count includes its share of the bonds, so a formally empty shell has one too.", "In our tests against measurement (in arXiv:1505.05245 and arXiv:2007.11150), r²SCAN put the d states of Zn and Cd 1.6 to 3.2 eV too high.", "Energies are from the Fermi level, and states are counted down to −12 eV, or −17 for Zr 4d and Zn 3d. A shell may have gaps between its marks, so its centre is a mean and needn't be a level. Weight in a distant band can pull a mark far out, and the centre too.", "Densities of states are of both spins, and are converged to about 5%, except beside narrow peaks and in dips. Those at the Fermi level are averaged over about 0.1 eV, so beside a steep edge they take in its tail.", "These states are calculated without spin–orbit coupling, which would split Pt 5d."], "caution": "Some of these results are doubtful; see the notes after them.", "structure": {"cell": {"a": 9.122, "b": 5.746, "c": 4.676}, "sites": [["Zr", "2a", 0, 0, 0], ["Pt", "4h", 0, 0.259, 0.5], ["Pt", "4k", 0.25, 0.2612, 0.0968], ["Zn", "2b", 0, 0.5, 0], ["Zn", "2e", 0.25, 0, 0.5771], ["Zn", "2f", 0.25, 0.5, 0.5968]], "relaxed_in": "r²SCAN", "starting_structure": "a calculated one from the Alexandria database"}, "values": {"filled_shells": {"Zr 4d": {"electrons_per_atom": 3.1, "centre_eV": -3.57, "lower_mark_eV": -6.6, "upper_mark_eV": -0.7}, "Pt 5d": {"electrons_per_atom": 9.1, "centre_eV": -3.68, "lower_mark_eV": -5.9, "upper_mark_eV": -1.9}, "Zn 3d": {"electrons_per_atom": 10.0, "centre_eV": -7.56, "lower_mark_eV": -7.9, "upper_mark_eV": -6.6}}, "states_at_the_fermi_level_per_eV_per_atom": 0.22, "mean_states_per_eV_per_atom_in_ranges_from_the_fermi_level": {"−1.5 to 0 eV": 0.36, "−0.3 to 0 eV": 0.22, "0 to 0.3 eV": 0.25, "0 to 1.5 eV": 0.37}, "shares_at_the_fermi_level_percent": {"Pt 5d": 28, "Zr 4d": 26, "Zn 3d": 1, "the rest": 45}, "states_at_the_fermi_level_per_eV_per_atom_of_its_element": {"Zr 4d": 0.46, "Pt 5d": 0.13, "Zn 3d": 0.006}}, "ground_state": {"method": "r²SCAN", "program": "our DFT code", "energy_above_hull_meV_per_atom": 27, "magnetic_order": "none"}, "notes_on_the_results": {"notes": ["Within 1.5 eV of the Fermi level the density of states, per eV and atom and averaged over about 0.1 eV, is highest (0.53) at +1.25 eV. Within 1.5 eV of the Fermi level it is lowest (0.22) at −0.10 eV.", "The rest of the states lies in shells that aren't named, such as most elements' outer s, or in no orbital, as between the atoms. At the Fermi level it is so large that the named shells are a poor description. Most metals' empty p shells aren't projected on, so their neighbours' counts and shares take in part of that weight."]}, "run_times": {"this_property": ["Our DFT code, r²SCAN single point with density of states (16 atoms, 192 k-points, 1,344-point k-mesh for the density of states): 32 s on 16 vCPUs (AMD EPYC)."]}}